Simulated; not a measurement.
{"formula": "Mn4CuAlC2", "space_group": "P-6m2", "property": "magnetic ground state among collinear orders", "method": {"name": "r²SCAN", "program": "dft", "known_error": "On metals of V to Ni other than oxides and halides in our tests, it told rightly whether a magnet has a net moment or is an antiferromagnet in 82 of 96, made strong magnets' net moments 14% too large on average, and gave moments to 13 of 22 that have no magnetic order. Its competing phases and elements may have used any of our builds. Put on one zero, their energies agreed within 0.13 meV per atom in nine of ten, but about one magnetic run in fifty ended in another state."}, "notes": ["The moments are spins alone, and a site's is that within a sphere whose radius is about 0.4 of its atom's shortest bond.", "A label such as Mn1 counts that element's sites, in the structure's order.", "Plain r²SCAN's moments in the antiferromagnetic metals that we tested were about right where the measured ones are large, but 1 to 2 μB too high where those are about 2 μB or less. Plain r²SCAN also gives moments, small or large, to many metals that have no magnetic order."], "caution": "Some of these results are doubtful; see the notes after them.", "structure": {"cell": {"a": 2.851, "c": 12.659}, "sites": [["Mn", "2g", 0, 0, 0.3336], ["Mn", "2h", "1/3", "2/3", 0.1609], ["Cu", "1a", 0, 0, 0], ["Al", "1d", "1/3", "2/3", 0.5], ["C", "2i", "2/3", "1/3", 0.2478]], "relaxed_in": "r²SCAN", "starting_structure": "a calculated one from the Open Quantum Materials Database"}, "values": {"magnetic_order": "antiferromagnetic", "kind_of_order_is_decided_in_this_method": true, "net_moment_μB_per_formula_unit": 0.0, "site_moments_μB": {"Mn1": [2.33, -2.33], "Mn2": [2.61, -2.61], "Cu": [0.12, -0.12], "C": [0.28, -0.28]}, "list_of_orders": [{"order": "the ground state's order (spins opposed in none of the Mn1–Mn2 pairs at 2.75 Å, none of the Mn2–Mn2 pairs at 4.08 Å and all of the Mn1–Mn1 pairs at 4.20 Å)", "energy_meV_per_magnetic_atom": -13.0}, {"order": "spins opposed in none of the Mn1–Mn2 pairs at 2.75 Å, all of the Mn2–Mn2 pairs at 4.08 Å and all of the Mn1–Mn1 pairs at 4.20 Å", "energy_meV_per_magnetic_atom": -5.1}, {"order": "parallel spins", "energy_meV_per_magnetic_atom": 0}, {"order": "spins opposed in all of the Mn1–Mn2 pairs at 2.75 Å, none of the Mn2–Mn2 pairs at 4.08 Å and all of the Mn1–Mn1 pairs at 4.20 Å", "energy_meV_per_magnetic_atom": 117}]}, "ground_state": {"method": "r²SCAN", "program": "dft", "energy_above_hull_meV_per_atom": 58}, "notes_on_the_results": {"notes": ["By their coarse meshes of k-points, the list's energies can be several meV off.", "Spins are parallel out to 4.07 Å, and opposed in all of the Mn1–Mn1 pairs at 4.21 Å and in none of the Mn1–Mn2 pairs at 4.87 Å.", "This is the lowest state found from 24 collinear starts. The list's distances and energies, per Mn, are from rougher runs with fewer k-points, on the structure relaxed from parallel spins. With the two compared states relaxed and with the full k-points, this state lies 14.2 meV per Mn below parallel spins. The list leaves out further states, from +9.1 up."]}}